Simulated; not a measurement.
{"formula": "Hg2PBr", "space_group": "Pmma", "property": "refractive index and optical absorption", "method": {"name": "r²SCAN+rVV10 by independent particles, moved to HSE06's gap, without excitons, local fields, phonons or spin–orbit coupling", "program": "dft", "known_error": "In our tests on 54 crystals with direct gaps over 1.2 eV, it missed the refractive index measured below the gap by 3% on average, while Abbe numbers were about a quarter too high, and absorption near the edge was often only half the measured."}, "notes": ["Local fields would lower the index and the absorption most for light polarised perpendicular to its layers. In our tests on four layered semiconductors, that index less the one within the layers was 0.2 to 0.6 too high, so a large birefringence may be half the real one, and a small one many times too small or of the wrong sign. If p, d or f levels of Hg form a band edge, spin–orbit coupling mixes them, which can brighten a weak or forbidden transition, though not one that parity forbids, and can shrink the spread between polarisations.", "The onsets share the error of HSE06's gap. In our tests on 150 semiconductors to which it gave 1 to 4 eV, HSE06 missed the measured gap by 0.3 eV on average, and was up to about 1 eV too narrow in ionic ones.", "The remaining notes are on the crystal's structure and ground state.", "The gap in r²SCAN+rVV10 is typically 20 to 30% too narrow, by our tests."], "caution": "Some of these results are doubtful; see the notes after them.", "values": {"refractive_index_at_long_wavelengths": 2.64, "electronic_permittivity": 6.97, "refractive_index_at_589_nm": 3.1, "refractive_index_at_589_nm_by_polarisation": {"along a": 2.61, "along b": 3.68, "along c": 2.9}, "birefringence_at_long_wavelengths": 0.451, "birefringence_at_589_nm": 1.076, "abbe_number": null, "onset_of_direct_absorption_at_1_per_μm_eV": 2.12, "onset_above_band_gap_eV": 0.2, "onset_of_direct_absorption_at_10_per_μm_eV": 2.57, "direct_absorption_at_589_nm_per_μm": 0.61, "efficiency_of_an_ideal_solar_cell_0.5_μm_thick_by_direct_absorption_percent": 17.9}, "structure": {"cell": {"a": 7.15, "b": 4.548, "c": 7.005}, "sites": [["Hg", "2a", 0, 0, 0], ["Hg", "2f", 0.25, 0.5, 0.3573], ["P", "2e", 0.25, 0, 0.2309], ["Br", "2f", 0.25, 0.5, 0.7526]], "relaxed_in": "r²SCAN+rVV10", "starting_structure": "a calculated one from the Alexandria database"}, "ground_state": {"method": "r²SCAN+rVV10", "program": "dft", "energy_above_hull_meV_per_atom": 22, "magnetic_order": "none"}, "notes_on_the_results": {"notes": ["Every transition is moved up by 0.55 eV, which makes the least direct gap 1.95 eV, as in HSE06. The band gap in HSE06 is 1.93 eV, and without phonons nothing is absorbed between the two.", "The transition across r²SCAN+rVV10's least direct gap, at Γ, is forbidden or nearly so: its Kane energy 2|p|²/m is under 0.01 eV. The first transition at that point whose mean Kane energy is 1 eV or more lies 0.15 eV higher.", "Some polarisation reaches 1 per μm at 2.09 eV, and at 2.73 eV all of them do, a spread of 0.64 eV. By axis, it is first reached at 2.73 eV along a, 2.09 eV along b and 2.25 eV along c.", "Up to 9 eV, the mean ε₂, smoothed by 0.1 eV, has peaks of 6.1 at 2.9 eV, 9.0 at 4.3 eV, 9.2 at 5.2 eV and 6.9 at 6.5 eV.", "Light of 589 nm lies above the direct gap, so the index there is the real part of a complex one, which we haven't tested and which can change fast with the wavelength. The mean index rises by 0.5447 from 656 to 486 nm, for an Abbe number of 3.9, which doesn't count, since the crystal absorbs at or near those wavelengths.", "Sunlight (AM1.5G) offers 16.3 mA/cm² above the band gap of 1.93 eV, of which a film 500 nm thick on a mirror, with no reflection at its front, absorbs 12.0. With only the radiative loss of a perfect absorber with that gap, a film's efficiency would be 17.9%.", "Spin–orbit coupling, which is left out, widens the least direct gap by 0.06 eV, and may move the onsets by as much."]}, "run_times": {"this_property": ["HSE06 single point with band energies (8 atoms, 64 k-points, bands at 2 k-points): 37 s on 16 vCPUs (Intel Xeon).", "r²SCAN+rVV10 single point with independent-particle optics (8 atoms, 72 k-points, 36-point k-mesh for the optics, 93 bands, k·p interpolation between the k-points): 54 s on 4 vCPUs (Intel Xeon).", "r²SCAN+rVV10 single point with independent-particle optics (8 atoms, 72 k-points, 1 k-point for the optics, 14 empty bands): 24 s on 4 vCPUs (Intel Xeon).", "Together these used 15 vCPU-minutes."]}}